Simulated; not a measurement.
{"formula": "Ba5Bi2O2", "space_group": "C2/m", "property": "Seebeck coefficient against doping and temperature", "of": {"carriers": "holes"}, "method": {"name": "Boltzmann equation at a constant relaxation time, on r²SCAN's bands with spin–orbit coupling and without rVV10", "program": "The DFT code and BoltzTraP2 26.3.1", "known_error": "In our tests on 18 doped crystals with gaps under 1 eV in r²SCAN, it missed 76 measured coefficients by 24 μV/K in the median, and nine in ten by under 100."}, "notes": ["BoltzTraP2 interpolated the bands from 262 k-points that symmetry leaves distinct, and misses further points near the edges by about 1 meV.", "Each mass is that of one parabolic band with as many holes and the same conductivity or Seebeck coefficient. Those are of the holes alone, and count the undoped crystal's own among them.", "The values without an axis are for grains of all orientations side by side. In so low a symmetry the axes are the conductivity's principal ones, which are found anew at each doping and temperature.", "While one sign of carrier conducts, the coefficient depends on how the relaxation time changes with energy, and not on its length. The second set of values has scattering in proportion to the density of states, which in doped crystals missed measurements by more, nearly always falling short, and sometimes had the wrong sign.", "The highest power factor is sought among the dopings of 10¹⁷ to 10²¹ per cm³ that give the coefficient the carriers' own sign, and leave the Fermi level within 0.5 eV of the gap.", "Doping only moves the Fermi level in the static crystal's bands, which is crude at 10²¹ per cm³. Phonon drag and polarons are left out, and whether the crystal can be so doped or so heated isn't calculated.", "The remaining notes are on the crystal's structure and ground state.", "Without spin–orbit coupling, the gap in r²SCAN+rVV10 of a compound of Pb, Bi or Po can be far wider than the real one, as it is in PbTe and Bi₂Te₃.", "With spin–orbit coupling a gap in r²SCAN+rVV10 is usually too narrow, so it needn't be nearer the real one than the gap without."], "caution": "Some of these results are doubtful; see the notes after them.", "values": {"net_doping_per_cm3": [1e+18, 1e+19, 1e+20, 1e+21], "seebeck_coefficient_microvolt_per_K": {"300 K": [592, 397, 225, 82], "600 K": [699, 502, 306, 117], "900 K": [77, 508, 335, 136]}, "seebeck_coefficient_with_scattering_by_density_of_states_microvolt_per_K": {"300 K": [447, 253, 86, 27], "600 K": [591, 396, 206, 63], "900 K": [-153, 421, 271, 98]}, "seebeck_coefficient_by_axis_microvolt_per_K": {"best conducting": {"300 K": [608, 414, 242, 86], "600 K": [706, 509, 312, 116], "900 K": [276, 520, 335, 131]}, "second": {"300 K": [550, 356, 187, 80], "600 K": [694, 499, 304, 126], "900 K": [-243, 472, 341, 146]}, "third": {"300 K": [595, 398, 212, 66], "600 K": [677, 480, 286, 112], "900 K": [100, 504, 330, 139]}}, "conductivity_over_relaxation_time_1e18_per_ohm_m_s": {"300 K": [0.024, 0.24, 2.2, 14], "600 K": [0.015, 0.14, 1.4, 11], "900 K": [0.028, 0.11, 1.0, 8.2]}, "conductivity_over_relaxation_time_by_axis_1e18_per_ohm_m_s": {"best conducting": {"300 K": [0.041, 0.41, 3.8, 29], "600 K": [0.027, 0.27, 2.7, 21], "900 K": [0.043, 0.2, 1.9, 16]}, "second": {"300 K": [0.017, 0.17, 1.3, 7.3], "600 K": [0.0083, 0.083, 0.79, 5.9], "900 K": [0.028, 0.063, 0.58, 4.8]}, "third": {"300 K": [0.015, 0.14, 1.3, 6.3], "600 K": [0.0078, 0.078, 0.73, 5.0], "900 K": [0.013, 0.053, 0.5, 3.9]}}, "undoped_seebeck_coefficient_microvolt_per_K": {"600 K": -232, "900 K": -242}, "undoped_seebeck_coefficient_with_scattering_by_density_of_states_microvolt_per_K": {"600 K": -462, "900 K": -382}, "undoped_seebeck_coefficient_by_axis_microvolt_per_K": {"best conducting": {"600 K": -220, "900 K": -240}, "second": {"600 K": -331, "900 K": -245}, "third": {"600 K": -16, "900 K": -237}}, "undoped_conductivity_over_relaxation_time_1e18_per_ohm_m_s": {"600 K": 0.00077, "900 K": 0.03}, "undoped_conductivity_over_relaxation_time_by_axis_1e18_per_ohm_m_s": {"best conducting": {"600 K": 0.0012, "900 K": 0.041}, "second": {"600 K": 0.00082, "900 K": 0.034}, "third": {"600 K": 0.00031, "900 K": 0.013}}, "undoped_carriers_of_each_sign_per_cm3": {"600 K": 1.9e+16, "900 K": 9.1e+17}, "fermi_level_below_the_valence_band_top_eV": {"300 K": [-0.1, -0.04, 0.03, 0.12], "600 K": [-0.29, -0.17, -0.05, 0.09], "900 K": [-0.47, -0.32, -0.14, 0.06]}, "conductivity_mass_in_electron_masses": {"300 K": [1.2, 1.2, 1.3, 2.0], "600 K": [1.9, 2.0, 2.0, 2.6], "900 K": [2.7, 2.7, 2.8, 3.4]}, "seebeck_mass_in_electron_masses": {"300 K": [2.1, 2.2, 2.6, 2.9], "600 K": [2.5, 2.5, 2.5, 2.2], "900 K": [2.1, 2.1, 2.1, 1.8]}, "highest_power_factor_over_relaxation_time_1e10_W_per_m_K2_s": {"300 K": 14, "600 K": 19, "900 K": 18}, "doping_at_that_power_factor_per_cm3": {"300 K": 3e+20, "600 K": 4e+20, "900 K": 5e+20}, "seebeck_coefficient_at_that_power_factor_microvolt_per_K": {"300 K": 147, "600 K": 186, "900 K": 197}, "gap_of_these_bands_eV": 0.95}, "structure": {"cell": {"a": 14.108, "b": 5.568, "c": 8.103, "beta": 104.75}, "sites": [["Ba", "2a", 0, 0, 0], ["Ba", "4i", 0.1435, 0, 0.576], ["Ba", "4i", 0.3258, 0, 0.104], ["Bi", "4i", 0.4014, 0, 0.7024], ["O", "4i", 0.1611, 0, 0.8906]], "relaxed_in": "r²SCAN+rVV10", "starting_structure": "a calculated one from the Alexandria database"}, "ground_state": {"method": "r²SCAN+rVV10", "program": "dft", "energy_above_hull_meV_per_atom": 89, "magnetic_order": "none"}, "notes_on_the_results": {"notes": ["The undoped crystal's own electrons and holes change the coefficient by 10 μV/K or more up to 10¹⁹ per cm³ at 900 K, and the second set's often at heavier doping and lower temperature too. Those values hang on the gap, and on giving electrons and holes the same relaxation time. r²SCAN usually makes a gap too narrow. HSE06 gives these bands a gap of 1.11 eV.", "The bands have a gap of 0.95 eV, against a gap of 1.24 eV without spin–orbit coupling.", "Within 0.3 eV of their top, the valence bands have maxima at the zone-boundary point k = (1, 0, 0) (one valley) and at a point near k = (0.01, 0.35, 0) (2 valleys, 0.05 eV lower). Here k is in the reciprocal axes of the conventional cell. Valleys with a barrier of under 15 meV between them count as one.", "The undoped values hang on the gap, and the coefficient above all on the assumption that electrons and holes have the same relaxation time. At 600 K they hold only for a perfect crystal, since a real one's defects can outnumber so few carriers. At 300 K the gap is too wide for the sums to give them.", "The remaining notes are on the crystal's structure and ground state.", "Another structure of this formula, one from Alexandria in space group P4/mmm, lies 47 meV per atom below the crystal."]}, "run_times": {"this_property": ["r²SCAN single point, 2 runs (9 atoms): 7 s (36 k-points) and 22 s (162 k-points) on 4 vCPUs (AMD EPYC).", "r²SCAN single point with band energies (9 atoms, 36 k-points, bands at 79 k-points): 7 s on 16 vCPUs (AMD EPYC).", "r²SCAN single point with band energies, 2 runs (9 atoms, 36 k-points): 13 s (bands at 23 k-points) and 15 s (bands at 44 k-points) on 4 vCPUs (AMD EPYC).", "r²SCAN+SOC single point with band energies, 3 runs (9 atoms, 36 k-points): from 13 s (bands at 50 k-points) to 57 s (bands at 184 k-points) on 16 vCPUs (AMD EPYC), summing to 1.7 min.", "BoltzTraP2, band interpolation and Boltzmann transport (9 atoms, 8 bands, 262 irreducible k-points): 7 s on 4 vCPUs (Intel Xeon).", "BoltzTraP2, band interpolation and search for valleys (9 atoms, 8 bands, 262 irreducible k-points): 3 s on 4 vCPUs (Intel Xeon).", "Together these used 34 vCPU-minutes."]}}